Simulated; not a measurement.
{"formula": "Cu2ZnIn2S5", "space_group": "Cm", "property": "point defect", "of": {"defect": "Sn on In's site", "site": ["In", "2a", 0.5965, 0, 0.6031]}, "method": {"name": "HSE06 supercell at one k-point, with the atoms held where r²SCAN left them after a search in PBEsol, and corrected for its size", "program": "VASP 6.6.1, with our DFT code for the band gap and the permittivities, and pydefect 0.10.1 for the correction"}, "notes": ["Only the nearest neighbours are listed, so longer bonds may be left out.", "The remaining notes are on the crystal's structure and ground state.", "r²SCAN puts Cu's and Ag's filled d levels too high, so such a compound's gap is typically 0.6 to 1.1 eV too narrow, and can close."], "caution": "Some of these results are doubtful; see the notes after them.", "structure": {"cell": {"a": 20.263, "b": 3.91, "c": 5.477, "beta": 105.68}, "sites": [["Cu", "2a", 0, 0, 0], ["Cu", "2a", 0.1998, 0, 0.2017], ["Zn", "2a", 0.4062, 0, 0.4154], ["In", "2a", 0.5965, 0, 0.6031], ["In", "2a", 0.8025, 0, 0.8183], ["S", "2a", 0.1005, 0, 0.3269], ["S", "2a", 0.3004, 0, 0.5311], ["S", "2a", 0.4963, 0, 0.7749], ["S", "2a", 0.7001, 0, 0.98], ["S", "2a", 0.9073, 0, 0.1755]], "relaxed_in": "r²SCAN", "starting_structure": "a calculated one from the Materials Project"}, "values": {"host_band_gap_eV": 1.16, "stable_charges": [1, 0], "further_charges_may_be_stable": true, "transition_levels": [{"charges": "+1/0", "above_valence_band_eV": null, "below_conduction_band_eV": null}]}, "ground_state": {"method": "r²SCAN", "program": "our DFT code", "energy_above_hull_meV_per_atom": 12, "magnetic_order": "none"}, "notes_on_the_results": {"notes": ["Charges from +1 to −1 were calculated, in a supercell of 50 atoms whose images lie 9.5 Å apart. There, at one mean-value k-point, away from Γ, VASP relaxed twelve defect structures with PBEsol, and then, with r²SCAN, the best at each charge that the defect held. A relaxation stops, often at its first step in the second functional, once it is predicted to gain under 4 meV more in the first or 8 meV in the second, and that gain is counted. One that runs out of steps may have up to 50 meV left. The size correction (after Kumagai and Oba) uses a static permittivity of 10.5 to 10.9 by axis, from our DFT code's perturbation theory with r²SCAN. That functional gives this crystal a direct gap of only 0.32 eV, so the permittivity is a rough one, from a coarse k-mesh that avoids the points of high symmetry. Of two sites it is on the one that is lowest at a charge of +1, by 0.27 eV in PBEsol. Its other charges were started only there, and on another site its levels may differ.", "VASP then ran HSE06 on three of the defect's structures and on the perfect cell, with the atoms held. Those are the states that were stable in r²SCAN or might become so, and the hybrid hasn't tested any other charge. The valence-band top is the perfect cell's highest level, moved by r²SCAN's step from its k-point to the true top, and the gap of 1.2 eV is HSE06's by our DFT code.", "As the Fermi level rises through the gap, the defect's charge goes from +1 to 0. (+1/0) isn't settled: at a charge of 0, the search for a trapped electron found only one that has at most a quarter of its orbital on any one atom, and whose depth this method can't give. It isn't known whether the defect can turn negative.", "Counting from the valence-band top, the study from r²SCAN's energies, in the same gap, has (+1/0) at 1.08 eV.", "At a charge of +1, it has 4 S at 2.43 to 2.48 Å, where In had 4 S at 2.46 to 2.51 Å.", "These further numbers aren't settled. By HSE06's own states, at +1, 0 and −1, (+1/0) lies 0.08 eV inside the conduction band."], "on_the_method": {"known_error": "Twenty donors' levels were 0.13 eV from measured ones on average, but the eight deeper than 0.1 eV were 0.3 off and the worst 1.2."}}, "run_times": {"this_property": ["Our DFT code, r²SCAN single point (10 atoms, 48 k-points): 11 s on 4 vCPUs (Intel Xeon 6975P-C).", "Our DFT code, HSE06 single point (10 atoms, 100 k-points): 2.9 min on 16 vCPUs (AMD EPYC).", "Our DFT code, r²SCAN single point with band energies (10 atoms, 100 k-points, bands at 4 k-points): 15 s on 4 vCPUs (AMD EPYC).", "Our DFT code, r²SCAN DFPT permittivity and Born charges with their ground state (10 atoms, 48 k-points): 2.2 min on 16 vCPUs (AMD EPYC).", "Our DFT code, r²SCAN DFPT Γ-point phonons with their ground state (10 atoms, 48 k-points): 14 min on 16 vCPUs (AMD EPYC).", "pydefect, finite-size charge corrections, 19 runs: 2 to 3 s each on 4 vCPUs, summing to 45 s.", "Its runs, timed or not, include those on the perfect crystal, and the semilocal search for the defect's structures."]}}